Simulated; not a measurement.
{"step": "SiBr2Cl* → SiBr2* + Cl*", "face": "TaSi₂(10-12)", "about": "Part of a network of reactions for the thermal atomic layer deposition of TaSi2 on itself. The slab was cut from the crystal at rev-vdW-DF2's lattice (a = 4.800, c = 6.586 Å), and is 7.6 Å thick, with its lowest 52% of atoms held and Si outermost. In rev-vdW-DF2 it had the lowest surface energy of 24 endings of 6 low-index faces that aren't polar, each in its smallest cell, at chemical potentials midway between those of the film's equilibria with its two neighbouring solids. In rev-vdW-DF2's tests of this slab with Cl, CO and an adatom, a finer k-mesh than the energies' moved an energy of adsorption by up to 0.009 eV (0.6%), a wider cell (where the site was the same) by 0.01 eV (0.7%), and more held layers by 0.06 eV (3.8%), where the percentages are of those energies' mean size.", "method": "Plane-wave PAW DFT in our DFT code. rev-vdW-DF2 made the structures and vibrations, from starts that learned potentials proposed, and r²SCAN+rVV10, optB88-vdW and RPBE are single points on those structures. optB88-vdW is close kin to rev-vdW-DF2, so their agreement shows little, and RPBE has no dispersion, so it binds large fragments too weakly. A star marks what is adsorbed. Each fragment is alone in its cell on a clean face, where a film that grows is crowded and rough. Energies are electronic, with no zero-point energy unless they say so. The slab is Ta27Si60, with its lowest 45 atoms held, in a cell of 1.53 nm² by 25 Å, with a dipole correction. Its k-mesh is 2×2 shifted for structures and 3×3 shifted for energies, which are extrapolated from a Gaussian smearing of 0.2 eV. Each energy had a search for lower electronic states. rev-vdW-DF2's also tested for a magnet, and the other methods have spin only where it found one. Wavenumbers are with the slab held still, so by the reduced mass the stretch of a bond to one of its atoms is too low, by up to about half where that atom is much the lighter. Reactants and products are each at their lowest found, and apart, from runs that aren't among those timed here. Atoms count as bonded within 1.22 times the sum of their covalent radii plus 0.1 Å, and hollows of different stacking aren't told apart.", "search": "The learned potential PET-MAD began 18 scans and 40 guesses with the bonds half made, and refined the lowest, which it also tried at 24 other places. Another learned potential climbed from 32 copies of the lowest tops. DFT tried 4 of the lowest paths, and a lower one may exist. Moves between sites and conformers are taken to be faster than the step. One calculator jumped between all these structures, which is the likely cause of any warning on its trajectory's energy.", "known_errors": ["Against 15 barriers of small molecules on Ru, Rh, Ir and NiAl, derived from measurements (three are those of functionals that match molecular beams, one of them RPBE), the mean absolute error was 0.41 eV (46% of the mean size) in rev-vdW-DF2, 0.50 (55%) in r²SCAN+rVV10, 0.35 (39%) in optB88-vdW and 0.16 (18%) in RPBE. On average rev-vdW-DF2 put the 7 from the gas 0.56 eV (77%) too low, the 5 splittings on the surface 0.29 eV (31%) too low and the 3 recombinations 0.28 eV (22%) too high. In rev-vdW-DF2, 29 differences between them of over 0.2 eV (0.87 on average) were 58% off, and 86% had the right sign. So rev-vdW-DF2 missed our pass mark (0.2 eV and 25%, with differences under 50% off and 85% right in sign). RPBE met it. Trends between faces are barely tested. No measured case had a halogen, a precursor or a large ligand, or was on Mo or a silicide.", "A random 162 steps were searched again on PET-MAD alone, about three times as hard and from another seed. In rev-vdW-DF2 its top was over 0.1 eV lower (about 14% of a typical barrier) in 24, and that much higher in 11. Only 10 of the lower ones were converged saddles that lead to the products, and those were at most 0.5 eV lower.", "As a test of the program alone, VASP made r²SCAN+rVV10 single points on the same structures for 1099 steps of smaller fragments without spin. Its barriers differed from our DFT code's by a mean 0.004 eV (0.6% of their mean size), and by at most 0.03."], "outcome": "The top is a saddle that was converged on DFT's forces, with a negative curvature along its mode. DFT relaxations from its two sides gave the structures before and after it. Those could stop at 0.05 eV/Å, so either may be a shelf and no true minimum.", "top_above_the_reactants_eV": {"rev-vdW-DF2": 0.15, "r²SCAN+rVV10": 0.11, "optB88-vdW": 0.15, "RPBE": 0.04, "range": "0.11 eV, 98% of their mean size (0.04 eV without RPBE)"}, "reaction_energy_eV": {"rev-vdW-DF2": -0.2, "r²SCAN+rVV10": -0.27, "optB88-vdW": -0.2, "RPBE": -0.14, "range": "0.13 eV, 64% of their mean size (0.07 eV without RPBE)", "signs": "agree"}, "rates": {"about": "By transition-state theory, at kT/h over the highest in free energy of the top and the two sides, with no tunnelling, diffusion or count of equivalent paths. Where two fragments meet, a constant is per site, and is to be multiplied by both coverages. The adsorbate's atoms vibrate harmonically on a rigid slab, with imaginary modes and those under 50 cm⁻¹ raised to that, which understates the entropy of what is loosely bound.", "°C": [200, 300, 400], "forward": {"rev-vdW-DF2_zero_point_change_to_the_top_eV": -0.01, "rev-vdW-DF2_prefactor_over_the_top_at_300_°C_per_s": "2.7e+12", "log10_rate_constant_per_s": {"rev-vdW-DF2": [10.9, 11.2, 11.4], "r²SCAN+rVV10": [11.4, 11.6, 11.7], "optB88-vdW": [11.0, 11.2, 11.4], "RPBE": [12.1, 12.2, 12.2], "range": [1.2, 1.0, 0.8], "range_without_RPBE": [0.5, 0.4, 0.3]}}, "backward": {"rev-vdW-DF2_zero_point_change_to_the_top_eV": -0.01, "rev-vdW-DF2_prefactor_over_the_top_at_300_°C_per_s": "4.2e+12", "log10_rate_constant_per_s": {"rev-vdW-DF2": [9.0, 9.7, 10.1], "r²SCAN+rVV10": [8.6, 9.4, 9.9], "optB88-vdW": [9.0, 9.7, 10.1], "RPBE": [10.8, 11.2, 11.4], "range": [2.2, 1.8, 1.5], "range_without_RPBE": [0.4, 0.3, 0.2]}}}, "in_rev-vdW-DF2": {"apart": {"SiBr2Cl*": "Si to 1 Ta; Br to 1 Ta", "SiBr2*": "Si to 1 Si and 1 Ta", "Cl*": "Cl to 1 Si and 1 Ta"}, "along_the_path": {"before": {"eV_against_the_top_on_the_structures_mesh": -0.01, "parting_Cl1–Si2_Å": 2.3, "bonded": "Cl to 1 Si; Si to 1 Si and 1 Ta"}, "top": {"eV_against_the_top_on_the_structures_mesh": 0.0, "parting_Cl1–Si2_Å": 2.65, "bonded": "Cl to 1 Si; Si to 1 Si and 1 Ta"}, "after": {"eV_against_the_top_on_the_structures_mesh": -0.06, "parting_Cl1–Si2_Å": 3.86, "bonded": "Cl to 1 Si; Si to 1 Si and 1 Ta"}}, "at_the_top": {"bonds_to_the_slab_Å": {"Cl1–Si(s)": [2.22], "Si2–Ta(s)": [2.54], "Si2–Si(s)": [2.88]}, "own_bonds_Å": {"Cl1–Si2": 2.65, "Si2–Br3": 2.27, "Si2–Br4": 2.25}, "bader_charge_e": -0.72, "bader_charges_e": {"Cl1": -0.68, "Si2": 1.21, "Br3": -0.62, "Br4": -0.62}, "work_function_eV": {"clean": 4.94, "with_it": 5.09}, "d_band_centre_of_the_bonded_atoms_when_clean_eV": 0.62, "largest_move_of_a_slab_atom_Å": 0.14, "wavenumbers_cm-1": "30i 14 36 41 75 81 111 146 173 267 388 420", "structure_Å": "Cl1 0.00 0.00 2.18; Si2 -1.09 2.37 1.75; Br3 0.66 3.33 2.81; Br4 -2.63 2.22 3.39; Si(s) 0.01 0.38 -0.01; Ta(s) -1.56 2.33 -0.75"}}, "run_times": ["a search for a fragment's poses with the learned potential PET-MAD (91 atoms): 526 s on 16 vCPUs (AMD EPYC).", "a search for a step's saddles with the learned potential PET-MAD (91 atoms): 1,082 s on 16 vCPUs (AMD EPYC).", "rev-vdW-DF2 search for a saddle and its ends in our DFT code, with the learned potential PET-MAD choosing the steps, 2 runs (91 atoms): 485 to 1,362 s each on 16 vCPUs (AMD EPYC).", "rev-vdW-DF2 relaxation of a slab in our DFT code (87 atoms): 36 s on 16 vCPUs (AMD EPYC).", "rev-vdW-DF2 single point on a slab in our DFT code, with a search for lower electronic states, 3 runs (87 to 91 atoms): 24 to 405 s each on 16 vCPUs (AMD EPYC).", "r²SCAN+rVV10 single point on a slab in our DFT code, with a search for lower electronic states, 2 runs (87 to 91 atoms): 135 to 392 s each on 16 vCPUs (AMD EPYC).", "optB88-vdW single point on a slab in our DFT code, with a search for lower electronic states, 2 runs (87 to 91 atoms): 43 to 109 s each on 16 vCPUs (AMD EPYC).", "RPBE single point on a slab in our DFT code, with a search for lower electronic states, 2 runs (87 to 91 atoms): 48 to 100 s each on 16 vCPUs (AMD EPYC, Intel Xeon).", "searches for saddles and their ends with a learned potential, and not DFT (91 atoms): 18 s on one shared H100.", "rev-vdW-DF2 force constants of an adsorbate by finite differences in our DFT code (91 atoms): 558 s on 16 vCPUs (AMD EPYC)."]}